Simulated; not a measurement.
{"formula": "CdSeO3", "space_group": "P2_1/c", "property": "orbital make-up of the electronic states", "method": {"name": "r²SCAN, with Löwdin's projections of the states", "program": "our DFT code", "known_error": "In our tests on 61 crystals, our DFT code and VASP agreed within 0.05 eV on a centre and 1 point on a share nine times in ten, but another choice of orbitals often changes a share by 10 to 60% of itself, and typically moves a centre by 0.1 eV, or by 0.3 for an early metal's d and 0.7 for a metal's p."}, "notes": ["Our DFT code projects the states on free atoms' orbitals, made orthogonal by Löwdin's method, and our own script averages over energy, so counts and shares are approximate.", "A shell's centre is the mean energy of the middle 80% of its filled states, over all its element's atoms, and its marks are the means around their 10% and 90% points. Its count includes its share of the bonds, so a formally empty shell has one too.", "What a shell has below the lowest energy that is counted, as in the 2s bands of N, O and F, is left out, so its count can be short.", "In our tests against measurement (in arXiv:1505.05245 and arXiv:2007.11150), r²SCAN put the d states of Zn and Cd 1.6 to 3.2 eV too high.", "Energies are from the valence-band top, and states are counted down to −12 eV, or −17 for Cd 4d. A shell may have gaps between its marks, so its centre is a mean and needn't be a level. Weight in a distant band can pull a mark far out, and the centre too.", "The shares of the highest filled and the lowest empty state are means over any states that are degenerate with them. Those within 0.3 eV can differ, since a flatter band nearby can outweigh that state.", "These states are calculated without spin–orbit coupling, which would split Se 4p.", "The remaining notes are on the crystal's structure and ground state.", "The gap in r²SCAN is typically 20 to 30% too narrow, by our tests."], "caution": "Some of these results are doubtful; see the notes after them.", "values": {"filled_shells": {"Cd 4d": {"electrons_per_atom": 9.9, "centre_eV": -6.07, "lower_mark_eV": -6.8, "upper_mark_eV": -4.1}, "Se 4p": {"electrons_per_atom": 2.1, "centre_eV": -4.52, "lower_mark_eV": -6.9, "upper_mark_eV": -1.2}, "O 2p": {"electrons_per_atom": 5.0, "centre_eV": -2.47, "lower_mark_eV": -6.3, "upper_mark_eV": -0.4}}, "shares_within_0.3_eV_of_the_valence_band_top_percent": {"O 2p": 81, "Se 4p": 6, "Cd 4d": 5, "the rest": 8}, "shares_within_0.3_eV_of_the_conduction_band_bottom_percent": {"Se 4p": 27, "O 2p": 17, "the rest": 56}, "shares_of_the_highest_filled_state_percent": {"O 2p": 75, "Se 4p": 11, "Cd 4d": 3, "the rest": 11}, "shares_of_the_lowest_empty_state_percent": {"Se 4p": 22, "O 2p": 12, "the rest": 66}}, "structure": {"cell": {"a": 5.741, "b": 12.961, "c": 8.667, "beta": 101.62}, "sites": [["Cd", "4e", 0.1186, 0.2453, 0.1512], ["Cd", "4e", 0.3162, 0.5768, 0.1102], ["Se", "4e", 0.0823, 0.5245, 0.7333], ["Se", "4e", 0.475, 0.6698, 0.515], ["O", "4e", 0.04, 0.5956, 0.2729], ["O", "4e", 0.0964, 0.0784, 0.6522], ["O", "4e", 0.2619, 0.7361, 0.9924], ["O", "4e", 0.2697, 0.2373, 0.9168], ["O", "4e", 0.3412, 0.5182, 0.867], ["O", "4e", 0.4668, 0.1529, 0.1683]], "relaxed_in": "r²SCAN", "starting_structure": "a measured one from the Crystallography Open Database"}, "ground_state": {"method": "r²SCAN", "program": "our DFT code", "energy_above_hull_meV_per_atom": 0, "magnetic_order": "none"}, "notes_on_the_results": {"notes": ["The rest of the states lies in shells that aren't named, such as most elements' outer s, or in no orbital, as between the atoms. At the conduction-band bottom it is so large that the named shells are a poor description. Most metals' empty p shells aren't projected on, so their neighbours' counts and shares take in part of that weight."]}, "run_times": {"this_property": ["Our DFT code, r²SCAN single point with density of states (40 atoms, 45 k-points, 350-point k-mesh for the density of states): 6.9 min on 16 vCPUs (Intel Xeon)."]}}